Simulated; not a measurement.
{"formula": "La2Ni4Ge3As", "space_group": "P4mm", "property": "plasma frequency and Fermi velocity", "method": {"name": "r²SCAN", "program": "The DFT code and BoltzTraP2 26.3.1", "known_error": "In our tests on 28 metals, its plasma frequencies missed the measured ones by 13% in the median and were mostly too high, most of all in the magnets Fe and FeSn, at 1.7 and 2.6 times the measured."}, "notes": ["BoltzTraP2 interpolated the bands from 300 irreducible k-points. The sums over the Fermi surface are at 300 K, without spin–orbit coupling. The plasma frequency is Drude's, unscreened. All electrons are taken to have one mean free path λ, which isn't calculated. Correlations that make electrons heavier are left out."], "values": {"plasma_frequency_eV": 4.21, "rms_fermi_velocity_1e5_m_per_s": 4.32, "resistivity_times_mean_free_path_1e-16_ohm_m2": 13.2, "lowest_plasma_frequency_eV": 3.77, "highest_plasma_frequency_eV": 4.97, "resistivity_times_mean_free_path_along_best_axis_1e-16_ohm_m2": 11.4, "resistivity_times_mean_free_path_along_worst_axis_1e-16_ohm_m2": 14.3}, "structure": {"cell": {"a": 4.167, "c": 9.957}, "sites": [["La", "1a", 0, 0, 0], ["La", "1b", 0.5, 0.5, 0.4968], ["Ni", "2c", 0.5, 0, 0.248], ["Ni", "2c", 0.5, 0, 0.749], ["Ge", "1a", 0, 0, 0.3646], ["Ge", "1a", 0, 0, 0.6338], ["Ge", "1b", 0.5, 0.5, 0.8585], ["As", "1b", 0.5, 0.5, 0.1333]], "relaxed_in": "r²SCAN", "starting_structure": "a calculated one, made by putting other elements into a structure from the Materials Project or the Crystallography Open Database and relaxing it with the learned potential PET-OMat"}, "ground_state": {"method": "r²SCAN", "program": "dft", "energy_above_hull_meV_per_atom": 43, "magnetic_order": "none"}, "notes_on_the_results": {"notes": ["The plasma frequency is 3.77 eV in the ab plane and 4.97 along c, with a root mean square of 4.21. On their own k-mesh, these sums have 0.63 states per eV and atom at the Fermi level.", "The resistivity times λ is 14.3 × 10⁻¹⁶ Ω m² in the ab plane and 11.4 along c, with a harmonic mean of 13.2."]}, "run_times": {"this_property": ["r²SCAN single point with band energies (10 atoms, 256 k-points, bands at 56 k-points): 27 s on 4 vCPUs (AMD EPYC).", "r²SCAN single point with band energies, 4 runs (10 atoms, 256 k-points): from 14 s (bands at 126 k-points) to 34 s (bands at 320 k-points) on 16 vCPUs (AMD EPYC), summing to 97 s.", "BoltzTraP2, band interpolation and Boltzmann transport, 3 runs (10 atoms, 7 bands): from 4 s (56 irreducible k-points) to 5 s (300 irreducible k-points) on 4 vCPUs (AMD EPYC), summing to 14 s.", "Together these used 29 vCPU-minutes."]}}